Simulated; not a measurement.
{"formula": "C14H16MgN2O12", "space_group": "P-1", "property": "Bader charges", "method": {"name": "r²SCAN+rVV10, with Bader's analysis of the density", "program": "our DFT code", "known_error": "In our tests on over 100 crystals, our DFT code's and VASP's mean charges of an element differed by 0.01 e in the median, and by about 0.3 e at most, in perchlorates, where our DFT code's match a calculation with all the electrons."}, "notes": ["Sites are numbered by element in the order of the structure's list, and are given only where an element's atoms differ by 0.05 e or more.", "A Bader charge is not an oxidation state: in a salt it's usually smaller, and in an alloy it also counts how the atoms share the space.", "Our own script averages the atoms' charges, and gives any maximum of the density on a bond between two like atoms of a non-metal or metalloid to those atoms.", "The remaining notes are on the crystal's structure and ground state.", "In a crystal of molecules, the gap in r²SCAN+rVV10 was typically 35 to 45% narrower than by G₀W₀ in our tests."], "structure": {"cell": {"a": 5.193, "b": 7.516, "c": 11.33, "alpha": 82.26, "beta": 80.34, "gamma": 73.37}, "sites": [["N", "2i", 0.0543, 0.9678, 0.6422], ["H", "2i", 0.2187, 0.6212, 0.0684], ["H", "2i", 0.1871, 0.512, 0.4364], ["H", "2i", 0.2236, 0.3935, 0.8602], ["H", "2i", 0.284, 0.0763, 0.7853], ["H", "2i", 0.346, 0.7213, 0.271], ["H", "2i", 0.4362, 0.7052, 0.9862], ["H", "2i", 0.4946, 0.0092, 0.8772], ["H", "2i", 0.4687, 0.185, 0.4733], ["Mg", "1a", 0, 0, 0], ["C", "2i", 0.1195, 0.2633, 0.1457], ["C", "2i", 0.1271, 0.6654, 0.7666], ["C", "2i", 0.2231, 0.7802, 0.6725], ["C", "2i", 0.2871, 0.4839, 0.7852], ["C", "2i", 0.3776, 0.4613, 0.3797], ["C", "2i", 0.4681, 0.7217, 0.5998], ["C", "2i", 0.4682, 0.5797, 0.2876], ["O", "2i", 0.1555, 0.0993, 0.6359], ["O", "2i", 0.1744, 0.0925, 0.1256], ["O", "2i", 0.1744, 0.0154, 0.3789], ["O", "2i", 0.2533, 0.3732, 0.0961], ["O", "2i", 0.2523, 0.7391, 0.0319], ["O", "2i", 0.2991, 0.061, 0.8704]], "relaxed_in": "r²SCAN+rVV10", "starting_structure": "a measured one from the Crystallography Open Database"}, "values": {"mean_charges_e": {"N": 0.38, "H": 0.37, "Mg": 1.79, "C": 0.28, "O": -1.03}, "charges_of_unlike_sites_e": {"H1": 0.64, "H2": 0.07, "H3": 0.11, "H4": 0.62, "H5": 0.09, "H6": 0.64, "H7": 0.65, "H8": 0.12, "C1": 1.76, "C2": 0.01, "C3": 0.2, "C4": -0.01, "C5": 0.0, "C6": 0.03, "C7": -0.01, "O1": -0.51, "O2": -1.33, "O3": -0.47, "O4": -1.27, "O5": -1.32, "O6": -1.3}, "mean_basin_volumes_Å3": {"N": 6.3, "H": 3.9, "Mg": 4.6, "C": 10.0, "O": 16.2}}, "ground_state": {"method": "r²SCAN+rVV10", "program": "our DFT code", "energy_above_hull_meV_per_atom": 304, "magnetic_order": "none"}, "notes_on_the_results": {"notes": ["The remaining notes are on the crystal's structure and ground state.", "Its volume ends 5% smaller than in the measured structure from which it began. The calculation leaves out thermal and zero-point expansion."]}, "run_times": {"this_property": ["Our DFT code, r²SCAN+rVV10 single point with Bader charges (45 atoms, 105 k-points): 29 s on 16 vCPUs (AMD EPYC)."]}}